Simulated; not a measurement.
{"formula": "Y3CuAu3", "space_group": "Imm2", "property": "Bader charges", "method": {"name": "r²SCAN, with Bader's analysis of the density", "program": "our DFT code", "known_error": "In our tests on over 100 crystals, our DFT code's and VASP's mean charges of an element differed by 0.01 e in the median, and by about 0.3 e at most, in perchlorates, where our DFT code's match a calculation with all the electrons."}, "notes": ["Sites are numbered by element in the order of the structure's list, and are given only where an element's atoms differ by 0.05 e or more.", "A Bader charge is not an oxidation state: in a salt it's usually smaller, and in an alloy it also counts how the atoms share the space.", "Our own script averages the atoms' charges, and gives any maximum of the density on a bond between two like atoms of a non-metal or metalloid to those atoms.", "Electrons between the atoms, as in an electride, count as an atom's unless the density has a maximum there.", "The values leave out spin–orbit coupling."], "values": {"mean_charges_e": {"Y": 1.75, "Cu": -0.57, "Au": -1.56}, "charges_of_unlike_sites_e": {"Y1": 1.7, "Y2": 1.73, "Y3": 1.81, "Au1": -1.79, "Au2": -1.57, "Au3": -1.31}, "mean_basin_volumes_Å3": {"Y": 16.1, "Cu": 18.4, "Au": 30.1}}, "structure": {"cell": {"a": 3.738, "b": 4.457, "c": 18.853}, "sites": [["Y", "2a", 0, 0, 0], ["Y", "2a", 0, 0, 0.3696], ["Y", "2b", 0, 0.5, 0.1817], ["Cu", "2b", 0, 0.5, 0.614], ["Au", "2a", 0, 0, 0.5389], ["Au", "2a", 0, 0, 0.8388], ["Au", "2b", 0, 0.5, 0.745]], "relaxed_in": "r²SCAN", "starting_structure": "a calculated one from the Alexandria database"}, "ground_state": {"method": "r²SCAN", "program": "our DFT code", "energy_above_hull_meV_per_atom": 58, "magnetic_order": "none"}, "run_times": {"this_property": ["Our DFT code, r²SCAN single point with Bader charges (7 atoms, 560 k-points): 39 s on 4 vCPUs (Intel Xeon)."]}}